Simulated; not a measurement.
{"formula": "Be2C", "space_group": "Fm-3m", "property": "spin–orbit splittings at the band edges", "method": {"name": "r²SCAN with spin–orbit coupling", "program": "dft", "known_error": "In our tests on 11 semiconductors with no atom heavier than tellurium, r²SCAN's split-off energies were typically 5% under the measured ones (in Carrier and Wei, arXiv:cond-mat/0403409), while its gaps are usually too narrow, and its spin splittings have had only one test against measurement (Sakano et al., arXiv:1205.3005)."}, "notes": ["The bands, and so the gap, were made self-consistent with spin–orbit coupling, with no atom moved.", "The crystal has an inversion, which with time reversal keeps every level twofold, so no band's spins are split.", "The remaining notes are on the crystal's structure and ground state.", "The gap in r²SCAN is typically 20 to 30% too narrow, by our tests."], "values": {"r²SCAN_gap_without_the_coupling_eV": 1.53, "r²SCAN_gap_with_the_coupling_eV": 1.53, "valence_top_at": "Γ", "conduction_bottom_at": "X", "valence_split_off_energy_eV": 0.009, "valence_spin_splitting_meV": 0, "valence_spin_splitting_coefficient_α_eV_Å": 0, "conduction_spin_splitting_meV": 0, "conduction_spin_splitting_coefficient_α_eV_Å": 0}, "structure": {"cell": {"a": 4.321}, "sites": [["Be", "8c", 0.25, 0.25, 0.25], ["C", "4a", 0, 0, 0]], "relaxed_in": "r²SCAN", "starting_structure": "a measured one from the Crystallography Open Database"}, "ground_state": {"method": "r²SCAN", "program": "dft", "energy_above_hull_meV_per_atom": 0, "magnetic_order": "none"}, "notes_on_the_results": {"notes": ["Without the coupling, the valence edge at Γ is a threefold level. With it, the edge there is fourfold, counting spins, and a twofold level lies 8.9 meV lower, which is the split-off energy.", "Without the coupling, the conduction edge isn't a threefold level that lies clear of the other bands, so it gets no split-off energy."]}, "run_times": {"this_property": ["r²SCAN+SOC single point with band energies (3 atoms, 432 k-points, with a search for the band edges over many further k-points): 4 s on 4 vCPUs (AMD EPYC)."]}}